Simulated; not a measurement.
{"formula": "SrIn2Ge2", "space_group": "P-3m1", "property": "band gap", "method": {"name": "HSE06, without phonons or spin–orbit coupling, but for the values that name the coupling", "program": "dft", "known_error": "In our tests HSE06 closed several narrow gaps, of up to 0.3 eV, and an optical one of 0.75 eV. A zero can also be false where the real crystal has a lower symmetry."}, "structure": {"cell": {"a": 4.497, "c": 7.634}, "sites": [["Sr", "1a", 0, 0, 0], ["In", "2d", "1/3", "2/3", 0.3637], ["Ge", "2d", "1/3", "2/3", 0.7466]], "relaxed_in": "r²SCAN", "starting_structure": "a calculated one from the Alexandria database"}, "values": {"band_gap_eV": 0.0, "band_gap_with_spin_orbit_eV": 0.0}, "ground_state": {"method": "r²SCAN", "program": "dft", "energy_above_hull_meV_per_atom": 0, "band_gap_eV": 0.0, "magnetic_order": "none"}, "notes_on_the_results": {"notes": ["When HSE06 is made self-consistent with spin–orbit coupling, there is still no gap."]}, "run_times": {"this_property": ["HSE06 single point with band energies (5 atoms, 144 k-points, bands at 1 k-point): 30 s on 16 vCPUs (AMD EPYC).", "r²SCAN+SOC single point with band energies (5 atoms, 243 k-points, with a search for the band edges over many further k-points): 7 s on 16 vCPUs (AMD EPYC).", "HSE06+SOC single point with band energies (5 atoms, 144 k-points, bands at 1 k-point): 2.9 min on 16 vCPUs (AMD EPYC).", "Together these used 56 vCPU-minutes."]}}